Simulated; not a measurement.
{"property": "binding of a point defect to a dislocation", "host": "ZnSe", "host_structure": "zinc-blende", "dislocation": "perfect screw dislocation", "burgers_vector": "1/2⟨110⟩, 4.01 Å long", "line": "⟨110⟩", "form": "another bonding, which relaxed from the start 'glide set, reconstructed with a double period'", "defect": "F in place of Se", "series": ["Substitutes for Se, and its vacancy, at the perfect screw dislocation (glide set) in ZnSe, by defect", "F in place of Se at the dislocations of ZnSe, by dislocation"], "definition": "The defect's energy in the perfect crystal less that at its best place found at the core, each over the same cell without it, so that a positive value means attraction. The defect is defined by the atoms added and removed, and may take any shape. The main value has the Fermi level at the middle of each method's own gap, and on each side the charge that HSE06 makes stable there, among those found. The cores' own bands keep their filling.", "cell": "A periodic cell of 576 atoms, 16.0 Å long along the line, has two straight dislocations of opposite sign. Each lies 20 Å from the nearest other, and the cell was strained to cancel its mean stress, except along the line. They were begun undissociated, and the cell is too small for widely split partials. One dislocation takes the defect.", "method": "Plane-wave PAW DFT in our DFT code, at 0 K, with no vibrations or spin–orbit coupling. Every run has a cutoff of 330 eV (the middle of its fade, and below the program's default for many elements), with our DFT code's larger frozen core for Se, and Gaussian smearing of 0.01 eV. r²SCAN relaxed the structures, at its own lattice. The values in HSE06 and a dielectric-dependent r²SCAN hybrid (15.6% exact exchange, which is 1/ε∞ in r²SCAN) are single points on those. Each supercell's energy follows our DFT code's search for lower electronic states, magnetic ones included. The reference is a perfect supercell of 576 atoms with the same length along the line. Forces are under 0.02 eV/Å, at the k-point (¼, ¼, ¼). Charged cells have Kumagai and Oba's correction, with r²SCAN's static permittivity (a mean of 9.5), and the two cells are aligned by the potential at the atoms farthest from the cores. A charge counts only where our own test finds its carriers bound to the defect, and not spread through the cell or along a core. A carrier that only a hybrid's own relaxation would trap is missed.", "search": "At the core the learned potential PET-MAD made 56 relaxations, from unlike sites and from random leaps. At each charge of the main search another learned potential relaxed 36 starts. DFT relaxed 20 structures: the lowest of those and some sites picked for their strain or bonding, and at other charges its own lowest and some with a bond opened. The perfect crystal was searched likewise, with 17 in DFT.", "known_errors": "This kind of calculation missed its small check against measurements. In Si, r²SCAN binds neutral O 44% and neutral B 90% more strongly than measured, and neutral Au 53% more weakly, though measurements average over sites. A weaker check of sites, mostly against images of nitride alloys, passed with 9 of 10: in eight cases in GaN, AlN and diamond (four from one experiment) r²SCAN puts the solute on the observed side of the core, as its size alone would, and in GaN it picks the dislocation that gathers more Al, but not the one that gathers more Mg. Binding energies in other hosts, and the charge levels, are unchecked. In 15 repeats, a cell with 1.8 times the atoms changed r²SCAN's binding by 0.025 eV (3%) on average, and by up to 0.08 eV (20%) for a charged dopant in GaAs. In 5, a longer line changed it by 0.016 eV (1%) on average. In 29 random cases, two searches from different seeds, one twice as wide and neither with exchanges of atoms, gave main values within 0.05 eV in 25. For a vacancy and an interstitial in SiC they differed by 0.6 and 0.7 eV (19 and 66%). In 6 cases the energy at some charge differed by over 0.1 eV, so the other charges and the levels are less sure. On 67 bindings in 14 semiconductors, r²SCAN in VASP differed by 0.024 eV (2%) on average, and at most by 0.18 eV (43%), for Cu in InP. That leaves out five in which VASP ended in another spin state, and those in which it gave no value. In 58 tests of r²SCAN, PBEsol and RPBE on small cells, these settings gave forces within 0.5% of those at 600 eV with the default cores.", "charge": {"at_the_core": 1, "in_the_perfect_crystal": 1}, "binding_energy_eV": {"r²SCAN": 1.11, "HSE06": 1.09, "dielectric-dependent r²SCAN hybrid": 1.14}, "agreement": "All find attraction. They span 0.05 eV, or 4% of their mean size.", "by_charge": {"+1": {"r²SCAN at the core": "2 Zn at 1.97–1.98 Å, 0.0 μB", "r²SCAN in the perfect crystal": "2 Zn at 2.01–2.02 Å, 0.0 μB", "binding_eV": {"r²SCAN": 1.11, "HSE06": 1.09}}, "0": {"r²SCAN at the core": "3 Zn at 2.09–2.21 Å, 1.0 μB", "r²SCAN in the perfect crystal": "2 Zn at 2.02 Å, 1.0 μB, and metastable, as freeing carriers to a band gains 0.20 eV"}, "−1": {"r²SCAN at the core": "3 Zn at 2.04–2.31 Å, 0.0 μB", "r²SCAN in the perfect crystal": "2 Zn at 1.97 Å, 0.0 μB", "binding_eV": {"r²SCAN": 1.51, "HSE06": 1.5}}, "−2": {"r²SCAN at the core": "leaves electrons in a band", "r²SCAN in the perfect crystal": "leaves electrons in a band"}, "−3": {"r²SCAN at the core": "leaves electrons in a band", "r²SCAN in the perfect crystal": "leaves electrons in a band"}}, "charge_levels": {"about": "Transitions between the charges that count, in eV above the perfect crystal's valence edge, so with no shallow, hydrogen-like ones. HSE06 has only the charges that r²SCAN makes stable, or nearly so, in or near its gap, at the core or in the crystal. The core's are given only within the window in which the clean core stays neutral, as judged by the clean array's bands and by opening or forming a bond to trap two carriers, with like trials of one. Here it's narrowed by a deeper trap, which separate runs found by relaxing a guest's charged form without the guest.", "r²SCAN": {"crystal's_gap": 1.88, "in_the_perfect_crystal": {"+1/−1": 1.63}, "window": [0.12, 1.77], "at_the_core": {"+1/−1": 1.43}, "binding_eV_with_the_Fermi_level_at_the_window's_ends": [1.11, 1.51]}, "HSE06": {"crystal's_gap": 2.42, "in_the_perfect_crystal": {"+1/−1": 2.08}, "window": [0.4, 2.31], "at_the_core": {"+1/−1": 1.88}, "binding_eV_with_the_Fermi_level_at_the_window's_ends": [1.09, 1.5]}}, "by_place": {"about": "r²SCAN's binding at each unlike place that it relaxed, with the charge +1 there and in the perfect crystal.", "columns": ["x from the core's middle (Å)", "y", "the clean site's volume (% over the crystal's)", "nearest atoms", "binding (eV)"], "rows": [[3.8, -1.2, -2.4, "2 Zn at 1.97–1.98 Å", 1.11], [0.5, -1.2, 8.6, "2 Zn at 1.95–1.99 Å", 1.1], [3.1, 2.8, 2.0, "2 Zn at 1.95–1.98 Å", 1.06], [-10.6, 8.8, 0.2, "2 Zn at 2.02 Å", -0.01, "between the dislocations"]]}, "structures_in_r²SCAN": {"about": "Of the main states. Atoms are given in Å from the guest, with z along the line, and at the core y normal to {111}. The crystal's nearest neighbours are 2.45 Å apart. A Löwdin charge depends on its basis, and suits only a comparison of the two places.", "clean_core": {"period_ang": 4.01, "in_8.01_ang_of_line": {"rings_of_3_4_5_or_7_atoms": {}, "atoms_without_their_four_usual_neighbours": {"Se bonded to 3 Zn": 2, "Zn bonded to 3 Se": 2}}, "shortest_and_longest_bonds_ang": {"Zn–Se": [2.31, 2.59]}, "least_and_greatest_bond_angle_deg": [86, 135]}, "at_the_core": {"ang_from_the_core's_middle": 4.0, "clean_site's_Voronoi_volume_percent_over_the_crystal's": -2.4, "clean_site's_neighbours": {"Zn": 4}, "electron's_potential_energy_at_the_clean_site_over_the_far_atoms'_eV": 0.25, "nearest_atoms": "2 Zn at 1.97–1.98 Å", "ang_off_its_site": 0.8, "host_atoms_that_moved_over_0.3_bonds": 1, "Lowdin_charge_e": -0.75, "moment_added_to_the_cell_muB": 0.0, "charge_correction_eV": 0.08, "atoms": ["F 0.00 0.00 0.00", "Zn -1.15 1.09 -1.18", "Zn 0.15 -1.97 0.11", "Zn 2.81 1.45 0.80", "Se -2.86 0.52 1.64", "Se 0.16 0.40 -3.31", "Se -2.13 -2.79 -0.17", "Se 1.39 -2.85 -1.79", "Se 1.32 -2.68 2.18", "Se -1.19 3.51 -0.42", "Se 3.56 0.46 -1.25", "Se -3.15 0.46 -2.38", "Zn -3.22 -1.89 1.83", "Zn -1.76 1.33 3.62", "Zn 2.40 1.30 -3.25", "Zn 0.20 -2.00 -3.79"]}, "in_the_perfect_crystal": {"nearest_atoms": "2 Zn at 2.01–2.02 Å", "ang_off_its_site": 0.64, "host_atoms_that_moved_over_0.3_bonds": 0, "Lowdin_charge_e": -0.75, "moment_added_to_the_cell_muB": 0.0, "charge_correction_eV": 0.08, "atoms": ["F 0.00 0.00 0.00", "Zn -1.26 0.48 1.50", "Zn 1.93 0.48 -0.33", "Zn -0.26 -3.33 -0.45", "Zn -1.66 0.63 -2.88", "Se -0.23 -0.37 3.54", "Se 3.18 -0.37 1.57", "Se -1.39 2.91 1.53", "Se 2.02 2.91 -0.44", "Se 3.09 -0.35 -2.36", "Se -3.60 -0.35 1.49", "Se 0.92 -3.65 1.59", "Se -1.42 2.95 -2.45", "Zn 2.08 0.46 3.60", "Zn 0.90 3.77 1.57"]}}, "run_times": ["r²SCAN relaxation of the host alone in the dipole's cell, with a search for lower electronic states, in our DFT code (576 atoms): 44 s on one H100.", "a search of a defect's sites and shapes, with the learned potential PET-MAD, 2 runs (576 atoms): 192 to 411 s each on 16 vCPUs (AMD EPYC 9755, Intel Xeon).", "r²SCAN relaxation of the defect in the dipole's cell, with a search for lower electronic states, in our DFT code, 20 runs (576 atoms): 45 to 147 s each on one H100.", "relaxations with a learned potential, and not DFT, 10 runs (576 atoms): 5 to 11 s each on one shared H100.", "r²SCAN relaxation of the host after the guest has left, in the dipole's cell, with a search for lower electronic states, in our DFT code, 3 runs (576 atoms): 52 to 58 s each on one H100.", "HSE06 single point of the defect in the dipole's cell, with a search for lower electronic states, in our DFT code, 2 runs (576 atoms): 101 to 108 s each on one H100.", "HSE06 single point of the host alone in the dipole's cell, with a search for lower electronic states, in our DFT code (576 atoms): 98 s on one H100.", "r²SCAN relaxation of carriers that the clean core traps, in the dipole's cell, with a search for lower electronic states, in our DFT code, 8 runs (576 atoms): 47 to 140 s each on one H100.", "dielectric-dependent r²SCAN hybrid single point of the defect in the dipole's cell, with a search for lower electronic states, in our DFT code (576 atoms): 143 s on one H100.", "dielectric-dependent r²SCAN hybrid single point of the host alone in the dipole's cell, with a search for lower electronic states, in our DFT code (576 atoms): 144 s on one H100.", "r²SCAN relaxation of the host alone in the perfect supercell, with a search for lower electronic states, in our DFT code (576 atoms): 46 s on one H100.", "r²SCAN relaxation of the defect in the perfect supercell, with a search for lower electronic states, in our DFT code, 17 runs (576 atoms): 43 to 94 s each on one H100.", "HSE06 single point of the defect in the perfect supercell, with a search for lower electronic states, in our DFT code, 2 runs (576 atoms): 106 to 108 s each on one H100.", "HSE06 single point of the host alone in the perfect supercell, with a search for lower electronic states, in our DFT code (576 atoms): 96 s on one H100.", "dielectric-dependent r²SCAN hybrid single point of the defect in the perfect supercell, with a search for lower electronic states, in our DFT code (576 atoms): 137 s on one H100.", "dielectric-dependent r²SCAN hybrid single point of the host alone in the perfect supercell, with a search for lower electronic states, in our DFT code (576 atoms): 143 s on one H100."]}